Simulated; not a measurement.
{"formula": "Cs2NiIrO6", "space_group": "P-3m1", "property": "band gap", "method": {"name": "HSE06, without phonons or spin–orbit coupling", "program": "dft", "known_error": "In our one test on a magnet of a 4d or 5d metal HSE06's gap was about 2 eV wider than the measured one, and in 44 magnetic insulators of 3d metals it missed by 0.7 eV on average."}, "notes": ["Whether the gap is direct is judged in the zone of the magnetic cell, which is twice as large as the crystal's primitive cell and folds its bands.", "If this gap lies between the filled and the empty d levels of Ni, HSE06 may overstate it, since in pyrite it sets such levels over 1 eV farther apart than GW does (Zhang and Jiang, 2021, Front. Chem. 9, 747972).", "Spin–orbit coupling, which is left out, may change this gap.", "An atomic sphere holds only a third to three quarters of a 4d or 5d ion's spin.", "The remaining notes are on the crystal's structure and ground state.", "The magnetic orders were compared without spin–orbit coupling, which is strong on Ir, and can change which is lowest.", "r²SCAN+U can choose the wrong magnetic order, or give one to a crystal that really has none."], "caution": "Some of these results are doubtful; see the notes after them.", "structure": {"cell": {"a": 6.36, "c": 5.03}, "sites": [["Cs", "2d", "1/3", "2/3", 0.2257], ["Ni", "1a", 0, 0, 0], ["Ir", "1b", 0, 0, 0.5], ["O", "6i", 0.1308, 0.8692, 0.7561]], "relaxed_in": "r²SCAN+U (U = 2.4 eV on Ni)", "starting_structure": "a calculated one from the Alexandria database"}, "values": {"band_gap_eV": 2.16, "gap_type": "indirect", "least_direct_gap_eV": 2.2, "band_gap_with_spin_orbit_eV": null, "sizes_of_the_largest_moments_within_atomic_spheres_μB": {"Ir": 1.17, "O": 0.24}}, "ground_state": {"method": "r²SCAN+U", "program": "dft", "energy_above_hull_meV_per_atom": 66, "band_gap_eV": 0.99, "band_gap_with_spin_orbit_eV": 0.75, "magnetic_order": "antiferromagnetic"}, "notes_on_the_results": {"notes": ["HSE06 can hold up moments and open a false gap in a compound of a 4d or 5d metal that is really a metal, as many ruthenates and molybdates are.", "HSE06 with spin–orbit coupling isn't set up here for magnets. The change that the coupling makes in r²SCAN+U would leave a gap of 1.92 eV, but what it does to this partly filled shell there needn't hold in HSE06."]}, "run_times": {"this_property": ["HSE06 single point with band energies (20 atoms, 24 k-points, bands at 4 k-points, spin-polarised): 86 s on 16 vCPUs (Intel Xeon)."]}}